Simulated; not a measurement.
{"formula": "Zr3PSe3", "space_group": "P2_1/m", "property": "band gap", "method": {"name": "HSE06, without phonons or spin–orbit coupling", "program": "dft", "known_error": "In our tests HSE06 closed several narrow gaps, of up to 0.3 eV, and an optical one of 0.75 eV. A zero can also be false where the real crystal has a lower symmetry."}, "notes": ["The calculation keeps the crystal's symmetry, so it could miss a gap that needs orbitals or charges to order, or atoms to pair."], "caution": "The crystal's structure or ground state is in some doubt; see the notes after the results.", "values": {"band_gap_eV": 0.0}, "structure": {"cell": {"a": 7.681, "b": 3.811, "c": 10.665, "beta": 90.27}, "sites": [["Zr", "2e", 0.1044, 0.25, 0.1204], ["Zr", "2e", 0.1208, 0.25, 0.6362], ["Zr", "2e", 0.6594, 0.25, 0.1282], ["P", "2e", 0.1201, 0.25, 0.8768], ["Se", "2e", 0.137, 0.25, 0.3769], ["Se", "2e", 0.6186, 0.25, 0.87], ["Se", "2e", 0.6336, 0.25, 0.3765]], "relaxed_in": "r²SCAN", "starting_structure": "a calculated one from the Alexandria database"}, "ground_state": {"method": "r²SCAN", "program": "dft", "energy_above_hull_meV_per_atom": 37, "band_gap_eV": 0.0, "magnetic_order": "none"}, "notes_on_the_results": {"notes": ["The remaining notes are on the crystal's structure and ground state.", "The crystal lies 37 meV per atom above another structure of this formula, one built by analogy with a form of Hf₃PSe₃, in space group I4_132."]}, "run_times": {"this_property": ["HSE06 single point with band energies (14 atoms, 48 k-points, bands at 7 k-points): 52 s on 16 vCPUs (AMD EPYC)."]}}